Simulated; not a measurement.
{"step": "HCOOH* + F* → HCOO* + HF*", "face": "Rh(111)", "about": "Part of a network of reactions for the thermal atomic layer deposition of Rh on itself. The slab was cut from the crystal at rev-vdW-DF2's lattice (a = 3.811 Å), and is 6.6 Å thick, with its lowest 50% of atoms held. In rev-vdW-DF2's tests of this slab with Cl, CO and an adatom, a finer k-mesh than the energies' moved an energy of adsorption by up to 0.01 eV (0.6%), a wider cell (where the site was the same) by 0.04 eV (2.1%), and more held layers by 0.06 eV (3.0%), where the percentages are of those energies' mean size. The clean slab has no moment in rev-vdW-DF2, but r²SCAN+rVV10 has a magnetic state that is 3 meV an atom lower, which isn't used.", "method": "Plane-wave PAW DFT in our DFT code. rev-vdW-DF2 made the structures and vibrations, from starts that learned potentials proposed, and r²SCAN+rVV10, optB88-vdW and RPBE are single points on those structures. optB88-vdW is close kin to rev-vdW-DF2, so their agreement shows little, and RPBE has no dispersion, so it binds large fragments too weakly. A star marks what is adsorbed. Each fragment is alone in its cell on a clean face, where a film that grows is crowded and rough. Energies are electronic, with no zero-point energy unless they say so. The slab is Rh64, with its lowest 32 atoms held, in a cell of 1.01 nm² by 25 Å, with a dipole correction. Its k-mesh is 2×2 shifted for structures and 3×3 shifted for energies, which are extrapolated from a Gaussian smearing of 0.2 eV. Each energy had a search for lower electronic states. rev-vdW-DF2's also tested for a magnet, and the other methods have spin only where it found one. Wavenumbers are with the slab held still, so by the reduced mass the stretch of a bond to one of its atoms is too low, by up to about half where that atom is much the lighter. Reactants and products are each at their lowest found, and apart, from runs that aren't among those timed here. Atoms count as bonded within 1.22 times the sum of their covalent radii plus 0.1 Å, and hollows of different stacking aren't told apart.", "search": "The learned potential PET-MAD began 18 scans and 40 guesses with the bonds half made, and refined the lowest, which it also tried at 24 other places. Another learned potential climbed from 32 copies of the lowest tops. DFT tried 2 of the lowest paths, and a lower one may exist. Moves between sites and conformers are taken to be faster than the step. One calculator jumped between all these structures, which is the likely cause of any warning on its trajectory's energy.", "known_errors": ["Against 15 barriers of small molecules on Ru, Rh, Ir and NiAl, derived from measurements (three are those of functionals that match molecular beams, one of them RPBE), the mean absolute error was 0.41 eV (46% of the mean size) in rev-vdW-DF2, 0.50 (55%) in r²SCAN+rVV10, 0.35 (39%) in optB88-vdW and 0.16 (18%) in RPBE. On average rev-vdW-DF2 put the 7 from the gas 0.56 eV (77%) too low, the 5 splittings on the surface 0.29 eV (31%) too low and the 3 recombinations 0.28 eV (22%) too high. In rev-vdW-DF2, 29 differences between them of over 0.2 eV (0.87 on average) were 58% off, and 86% had the right sign. So rev-vdW-DF2 missed our pass mark (0.2 eV and 25%, with differences under 50% off and 85% right in sign). RPBE met it. Trends between faces are barely tested. No measured case had a halogen, a precursor or a large ligand, or was on Mo or a silicide.", "A random 162 steps were searched again on PET-MAD alone, about three times as hard and from another seed. In rev-vdW-DF2 its top was over 0.1 eV lower (about 14% of a typical barrier) in 24, and that much higher in 11. Only 10 of the lower ones were converged saddles that lead to the products, and those were at most 0.5 eV lower.", "As a test of the program alone, VASP made r²SCAN+rVV10 single points on the same structures for 1099 steps of smaller fragments without spin. Its barriers differed from our DFT code's by a mean 0.004 eV (0.6% of their mean size), and by at most 0.03."], "outcome": "The top is a saddle that was converged on DFT's forces, with a negative curvature along its mode. DFT relaxations from its two sides gave the structures before and after it. Those could stop at 0.05 eV/Å, so either may be a shelf and no true minimum.", "top_above_the_reactants_eV": {"rev-vdW-DF2": -0.23, "r²SCAN+rVV10": -0.22, "optB88-vdW": -0.25, "RPBE": -0.22, "range": "0.03 eV, 13% of their mean size (0.03 eV without RPBE)"}, "reaction_energy_eV": {"rev-vdW-DF2": -0.41, "r²SCAN+rVV10": -0.32, "optB88-vdW": -0.41, "RPBE": -0.55, "range": "0.23 eV, 54% of their mean size (0.09 eV without RPBE)", "signs": "agree"}, "rates": {"about": "By transition-state theory, at kT/h over the highest in free energy of the top and the two sides, with no tunnelling, diffusion or count of equivalent paths. Where two fragments meet, a constant is per site, and is to be multiplied by both coverages. The adsorbate's atoms vibrate harmonically on a rigid slab, with imaginary modes and those under 50 cm⁻¹ raised to that, which understates the entropy of what is loosely bound.", "°C": [200, 300, 400], "forward": "In every method its free energy only falls, so it's at the theory's ceiling of kT/h, about 1e13 per s.", "backward": {"rev-vdW-DF2_zero_point_change_to_the_top_eV": 0.0, "rev-vdW-DF2_prefactor_over_the_top_at_300_°C_per_s": "1.3e+11", "log10_rate_constant_per_s": {"rev-vdW-DF2": [7.3, 8.2, 8.8], "r²SCAN+rVV10": [8.2, 8.9, 9.4], "optB88-vdW": [7.3, 8.1, 8.7], "RPBE": [5.8, 6.9, 7.7], "range": [2.4, 2.0, 1.7], "range_without_RPBE": [0.9, 0.8, 0.7]}}}, "in_rev-vdW-DF2": {"apart": {"HCOOH*": "O to 1 Rh", "F*": "F to 3 Rh", "HF*": "no bond to the slab", "HCOO*": "O to 1 Rh (×2)"}, "along_the_path": {"before": {"eV_against_the_top_on_the_structures_mesh": -0.08, "parting_O4–H5_Å": 1.08, "forming_H5–F6_Å": 1.33, "bonded": "O to 1 Rh; F to 1 Rh"}, "top": {"eV_against_the_top_on_the_structures_mesh": 0.0, "parting_O4–H5_Å": 1.28, "forming_H5–F6_Å": 1.09, "bonded": "O to 1 Rh; F to 1 Rh"}, "after": {"eV_against_the_top_on_the_structures_mesh": -0.46, "parting_O4–H5_Å": 1.56, "forming_H5–F6_Å": 0.98, "bonded": "O to 1 Rh (×2)"}}, "at_the_top": {"bonds_to_the_slab_Å": {"O1–Rh(s)": [2.11], "F6–Rh(s)": [2.17]}, "own_bonds_Å": {"O1–C2": 1.26, "C2–H3": 1.11, "C2–O4": 1.27, "H5–F6": 1.09}, "bader_charge_e": -0.63, "bader_charges_e": {"O1": -1.1, "C2": 1.58, "H3": 0.08, "O4": -1.17, "H5": 0.68, "F6": -0.7}, "work_function_eV": {"clean": 5.43, "with_it": 5.3}, "d_band_centre_of_the_bonded_atoms_when_clean_eV": -1.77, "largest_move_of_a_slab_atom_Å": 0.09, "wavenumbers_cm-1": "108i 71 76 88 128 186 232 299 506 713 979 1102 1194 1236 1321 1334 1680 2932", "structure_Å": "O1 0.00 0.00 2.14; C2 -0.99 0.01 2.92; H3 -0.90 -0.64 3.82; O4 -2.07 0.67 2.79; H5 -1.85 1.88 2.44; F6 -1.59 2.91 2.20; Rh(s) -0.03 0.47 0.08; Rh(s) -1.40 2.85 0.03"}}, "notes": ["In rev-vdW-DF2, r²SCAN+rVV10, optB88-vdW, RPBE the top lies below the reactants or the products, so the barrier is only the rise to the higher of those."], "notes_on_the_results": {"doubts": ["The minimum just after the top lies 0.28 eV below the products apart, so the way back from there is that much higher.", "The minimum just before the top, with the reactants side by side, lies 0.27 eV below them apart, so the barrier from there is that much higher."]}, "run_times": ["a search for a fragment's poses with the learned potential PET-MAD (69 atoms): 564 s on 16 vCPUs (AMD EPYC).", "a search for a step's saddles with the learned potential PET-MAD (70 atoms): 1,910 s on 16 vCPUs (AMD EPYC).", "rev-vdW-DF2 search for a saddle and its ends in our DFT code, with the learned potential PET-MAD choosing the steps (70 atoms): 865 s on 16 vCPUs (AMD EPYC).", "rev-vdW-DF2 relaxation of a slab in our DFT code (64 atoms): 27 s on 16 vCPUs (AMD EPYC).", "rev-vdW-DF2 single point on a slab in our DFT code, with a search for lower electronic states, 3 runs (64 to 70 atoms): 18 to 256 s each on 16 vCPUs (AMD EPYC).", "r²SCAN+rVV10 single point on a slab in our DFT code, with a search for lower electronic states, 2 runs (64 to 70 atoms): 101 to 216 s each on 16 vCPUs (AMD EPYC).", "optB88-vdW single point on a slab in our DFT code, with a search for lower electronic states, 2 runs (64 to 70 atoms): 40 to 89 s each on 16 vCPUs (AMD EPYC).", "RPBE single point on a slab in our DFT code, with a search for lower electronic states, 2 runs (64 to 70 atoms): 29 to 60 s each on 16 vCPUs (AMD EPYC).", "searches for saddles and their ends with a learned potential, and not DFT (70 atoms): 29 s on one shared H100.", "rev-vdW-DF2 force constants of an adsorbate by finite differences in our DFT code (70 atoms): 791 s on 16 vCPUs (AMD EPYC)."]}